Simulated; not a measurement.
{"formula": "Zn3MnS4", "space_group": "Pmn2_1", "property": "magnetic ground state among collinear orders", "method": {"name": "r²SCAN", "program": "dft", "known_error": "On insulators without a U in our tests, it told rightly whether a magnet has a net moment or is an antiferromagnet in 124 of 135, missed measured ordered moments by 0.4 μB on average, and gave an order to 9 of 22 that really have none. Its competing phases and elements may have used any of our builds. Put on one zero, their energies agreed within 0.13 meV per atom in nine of ten, but about one magnetic run in fifty ended in another state."}, "notes": ["The moments are spins alone, and a site's is that within a sphere whose radius is about 0.4 of its atom's shortest bond.", "A label such as S2 counts that element's sites, in the structure's order."], "caution": "Some of these results are doubtful; see the notes after them.", "values": {"magnetic_order": "antiferromagnetic", "kind_of_order_is_decided_in_this_method": true, "net_moment_μB_per_formula_unit": 0.0, "site_moments_μB": {"Mn": [4.19, -4.19], "S2": [0.04, -0.04]}, "list_of_orders": [{"order": "the ground state's order (spins opposed in half of the Mn–Mn pairs at 5.49 Å, all at 6.31 Å and 1/3 at 6.78 Å)", "energy_meV_per_magnetic_atom": -12.5}, {"order": "spins opposed in half of the Mn–Mn pairs at 5.49 Å, all at 6.31 Å and 2/3 at 6.78 Å", "energy_meV_per_magnetic_atom": -10.2}, {"order": "spins opposed in half of the Mn–Mn pairs at 5.49 Å, none at 6.31 Å and 2/3 at 6.78 Å", "energy_meV_per_magnetic_atom": -4.8}, {"order": "spins opposed in half of the Mn–Mn pairs at 5.49 Å, none at 6.31 Å and 1/3 at 6.78 Å", "energy_meV_per_magnetic_atom": -4.3}, {"order": "spins opposed in all of the Mn–Mn pairs at 5.49 Å, none at 6.31 Å and 2/3 at 6.78 Å", "energy_meV_per_magnetic_atom": -3.3}, {"order": "parallel spins", "energy_meV_per_magnetic_atom": 0}]}, "structure": {"cell": {"a": 7.827, "b": 6.771, "c": 6.309}, "sites": [["Zn", "2a", 0, 0.1745, 0], ["Zn", "4b", 0.2466, 0.3374, 0.5005], ["Mn", "2a", 0, 0.8361, 0.3416], ["S", "2a", 0, 0.1873, 0.3742], ["S", "2a", 0, 0.8364, 0.924], ["S", "4b", 0.2381, 0.3409, 0.8743]], "relaxed_in": "r²SCAN", "starting_structure": "a calculated one from the Alexandria database"}, "ground_state": {"method": "r²SCAN", "program": "dft", "energy_above_hull_meV_per_atom": 78}, "notes_on_the_results": {"notes": ["By their coarse meshes of k-points, the list's energies can be several meV off.", "Another structure of this formula, one from the Materials Project in space group P3m1, lies 67 meV per atom below the crystal.", "Spins are opposed in half of the Mn–Mn pairs at 5.49 Å and in all at 6.31 Å. The spins form alternating (101) layers, 4.9 Å apart.", "This is the lowest state found from eight collinear starts. The list's distances and energies, per Mn, are from rougher runs with fewer k-points, on the structure relaxed from parallel spins. With the full k-points, and relaxed only where that promised a gain, this state lies 12.4 meV per Mn below parallel spins. Relaxing this order promised next to no gain, so its structure is the one to which the parallel start relaxed. The list leaves out further states, from −2.5 up.", "Without a U, the gap in r²SCAN of a compound with moments on an open d shell can be several times too narrow."]}}